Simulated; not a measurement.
{"formula": "Ba2GaNbO6", "space_group": "Fm-3m", "property": "shifts of the vibrations at Γ with pressure", "method": {"name": "harmonic modes at Γ, from force constants by perturbation theory in r²SCAN, in cells with 2% less and more volume, with the shape and atoms relaxed", "program": "The DFT code, with our own scripts for the modes and their slopes", "known_error": "In our tests on 14 insulators without moments, half of 62 measured slopes, all under 10 cm⁻¹ per GPa, were met within 0.4, and nine in ten within 1.1."}, "notes": ["A Grüneisen parameter is −d ln ν/d ln V, and a slope is that times the frequency over the bulk modulus, both at zero pressure and 0 K.", "In our tests, two codes' Grüneisen parameters differed by up to 0.15 for lines above 170 cm⁻¹, and mostly by up to 0.4 for those from 90 to 150, and none under 90 was compared. For a line near 90 cm⁻¹ that pressure softens fast, they were −5.9 and −4.4.", "Polar modes are taken at their transverse frequencies.", "The remaining notes are on the crystal's structure and ground state.", "In a wide-gap oxide of Ti, V, Nb, Ta, Mo or W, the gap in r²SCAN is typically 0 to 15% below the measured edge of absorption, by our tests."], "structure": {"cell": {"a": 8.064}, "sites": [["Ba", "8c", 0.25, 0.25, 0.25], ["Ga", "4a", 0, 0, 0], ["Nb", "4b", 0.5, 0.5, 0.5], ["O", "24e", 0.2516, 0, 0]], "relaxed_in": "r²SCAN", "starting_structure": "a calculated one from the Alexandria database"}, "values": {"highest_mode_slope_cm-1_per_GPa": 6.6, "highest_mode_gruneisen_parameter": 1.46, "least_gruneisen_parameter_of_modes_from_50_cm-1": 0.76, "modes": [{"frequency_cm-1": 131, "symmetry": "T2g", "allowed_in": "Raman", "gruneisen_parameter": 1.9, "slope_cm-1_per_GPa": 1.4, "kinetic_energy_and_motion": "Ba 100%"}, {"frequency_cm-1": 157, "symmetry": "T1u", "allowed_in": "infrared", "gruneisen_parameter": 2.2, "slope_cm-1_per_GPa": 2.1, "kinetic_energy_and_motion": "Ba 48%, Ga 21%, Nb 16%"}, {"frequency_cm-1": 173, "symmetry": "T1g", "allowed_in": "neither Raman nor infrared", "gruneisen_parameter": 0.87, "slope_cm-1_per_GPa": 0.9, "kinetic_energy_and_motion": "O 100%"}, {"frequency_cm-1": 205, "symmetry": "T1u", "allowed_in": "infrared", "gruneisen_parameter": 5.72, "slope_cm-1_per_GPa": 6.9, "kinetic_energy_and_motion": "O 51%, Ga 48%; stretches Ga–O"}, {"frequency_cm-1": 291, "symmetry": "T2u", "allowed_in": "neither Raman nor infrared", "gruneisen_parameter": 0.8, "slope_cm-1_per_GPa": 1.4, "kinetic_energy_and_motion": "O 100%"}, {"frequency_cm-1": 317, "symmetry": "T1u", "allowed_in": "infrared", "gruneisen_parameter": 0.83, "slope_cm-1_per_GPa": 1.6, "kinetic_energy_and_motion": "Nb 63%, O 20%, Ga 17%"}, {"frequency_cm-1": 423, "symmetry": "T2g", "allowed_in": "Raman", "gruneisen_parameter": 0.76, "slope_cm-1_per_GPa": 1.9, "kinetic_energy_and_motion": "O 100%"}, {"frequency_cm-1": 448, "symmetry": "Eg", "allowed_in": "Raman", "gruneisen_parameter": 3.24, "slope_cm-1_per_GPa": 8.6, "kinetic_energy_and_motion": "O 100%; stretches Nb–O and Ga–O"}, {"frequency_cm-1": 534, "symmetry": "T1u", "allowed_in": "infrared", "gruneisen_parameter": 2.02, "slope_cm-1_per_GPa": 6.4, "kinetic_energy_and_motion": "O 97%; stretches Nb–O and Ga–O"}, {"frequency_cm-1": 769, "symmetry": "A1g", "allowed_in": "Raman", "gruneisen_parameter": 1.46, "slope_cm-1_per_GPa": 6.6, "kinetic_energy_and_motion": "O 100%; stretches Nb–O and Ga–O"}], "bulk_modulus_GPa": 169}, "ground_state": {"method": "r²SCAN", "program": "dft", "energy_above_hull_meV_per_atom": 0, "magnetic_order": "none"}, "notes_on_the_results": {"notes": ["A separate calculation of its harmonic spectrum, by frozen waves, found no imaginary mode at its own wavevectors."]}, "run_times": {"this_property": ["r²SCAN relaxation in a fixed cell, 3 runs (10 atoms, 7×7×7 k-mesh): from 10 s (2 steps) to 14 s (3 steps) on 4 vCPUs (AMD EPYC), summing to 37 s.", "r²SCAN DFPT Γ-point phonons with their ground state, 3 runs (10 atoms, 4×4×4 k-mesh): 44 to 45 s each on 4 vCPUs (Intel Xeon), summing to 2.2 min.", "Together these used 11 vCPU-minutes."]}}